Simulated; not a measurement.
{"formula": "BaIn2O4", "space_group": "P2_1/m", "property": "point defect", "of": {"defect": "Ba on In's site", "site": ["In", "2e", 0.3457, 0.25, 0.8684]}, "method": {"name": "r²SCAN supercell at one k-point, searched from several starting structures in PBEsol, relaxed in VASP, given its energies by single points in our DFT code, corrected for its size, and set against HSE06's band edges", "program": "VASP 6.6.1 for the supercells' structures, with our DFT code for their energies, our DFT code for the band edges and the permittivity, and pydefect 0.10.1 for the correction", "known_error": "This sort of defect wasn't checked systematically, but donors' levels deeper than 0.1 eV were 0.4 eV from measured ones on average, and anion vacancies' 0.6 eV, and localised holes were up to 0.8 eV too deep; formation energies were 0.5 eV off for Schottky and Frenkel pairs, nearly all in halides, and a like calculation of neutral oxygen vacancies was 0.8 eV off. All those tests but the oxygen vacancies' had VASP's energies for the supercells, and not our DFT code's. The cells weren't relaxed again in our DFT code, which would usually change the energies only slightly. A capture's relaxation and emission peak are more sensitive to that."}, "notes": ["The remaining notes are on the crystal's structure and ground state.", "The gap in r²SCAN is typically 20 to 30% too narrow, by our tests."], "caution": "Some of these results are doubtful; see the notes after them.", "values": {"host_band_gap_eV": 3.7, "stable_charges": null, "transition_levels": [{"charges": "+2/0", "above_valence_band_eV": null, "below_conduction_band_eV": null}, {"charges": "0/-1", "above_valence_band_eV": 1.16, "below_conduction_band_eV": 2.54, "kind": "hole localised at the defect"}], "formation_energy_with_fermi_level_at_valence_band_top_eV": {"+2": null, "+1": null, "0": 2.49, "-1": 3.65}, "formation_energy_with_fermi_level_in_mid_gap_eV": 1.8, "growth_for_these_energies": {"favours_the_defect": "most", "chemical_potentials_from_elements_at_0_K_eV": {"Ba": -4.58, "In": -3.11}, "in_equilibrium_with": ["O₂ gas at 1000 K and 1 bar", "solid Ba₃In₂O₆ from the Materials Project"]}, "opposite_growth": {"chemical_potentials_from_elements_at_0_K_eV": {"Ba": -2.85, "In": 0.0}, "in_equilibrium_with": ["elemental In", "solid In₂O₃ from the Materials Project"], "adds_to_formation_energy_eV": 1.38}, "unpaired_electrons": {"+2": null, "0": 1, "-1": 0}, "capture_of_a_carrier": {"charge_before": 0, "captures": "electron", "zero_phonon_line_eV": 2.54, "relaxation_energy_eV": 0.74, "mean_phonon_energy_meV": 44, "huang_rhys_factor": 16.7, "classical_barrier_to_nonradiative_capture_eV": 1.1, "emission_peak_if_radiative_eV": 1.8, "emission_width_at_300_K_eV": 0.51}}, "structure": {"cell": {"a": 6.379, "b": 4.352, "c": 8.09, "beta": 101.19}, "sites": [["Ba", "2e", 0.2315, 0.25, 0.4267], ["In", "2e", 0.3457, 0.25, 0.8684], ["In", "2e", 0.8442, 0.25, 0.8883], ["O", "2e", 0.0396, 0.25, 0.6946], ["O", "2e", 0.1454, 0.25, 0.0702], ["O", "2e", 0.5593, 0.25, 0.6895], ["O", "2e", 0.6376, 0.25, 0.0693]], "relaxed_in": "r²SCAN", "starting_structure": "a calculated one from the Open Quantum Materials Database"}, "ground_state": {"method": "r²SCAN", "program": "our DFT code", "energy_above_hull_meV_per_atom": 0, "magnetic_order": "none"}, "notes_on_the_results": {"notes": ["Charges from +3 to −1 were calculated, in a supercell of 70 atoms whose images lie 10.2 Å apart. There, at one mean-value k-point, away from Γ, VASP relaxed 18 defect structures with PBEsol, and then, with r²SCAN, the best at each charge that the defect held. A relaxation stops, often at its first step in the second functional, once it is predicted to gain under 4 meV more in the first or 8 meV in the second, and that gain is counted. One that runs out of steps may have up to 50 meV left. The size correction (after Kumagai and Oba) uses a static permittivity of 10.5 to 13.6 by axis. Of two sites it is on the one that is lowest at a charge of −1, by 1.23 eV in PBEsol. Its other charges were started only there, and on another site its levels may differ.", "Aligned by the mean electrostatic potential, HSE06's valence-band top lies 0.72 eV below r²SCAN's, and its conduction-band bottom 0.21 eV above r²SCAN's, whose gap is 2.78 eV with the supercell's settings. Unless it is said below, a deep level stays put while those edges move, so its depth changes by that edge's shift.", "The formation energies and levels are from single points in our DFT code with r²SCAN, at the same k-point, on the structures that VASP relaxed: the perfect cell's and the defect's at charges of +3, +2, +1, 0 and −1, and also as the trapped hole distorts it. The elements' energies are our DFT code's too, as the chemical potentials are. The structures, the spins, the orbitals that decide which states count and the relaxation that follows a capture are VASP's. So are r²SCAN's own gap and band edges above, and the energy by which the perfect crystal traps a carrier, which therefore compares only roughly with the energies here.", "The level (+2/0) isn't settled, since if the localised hole comes out too deep, it comes out too near the valence band. At the level (0/−1) the hole is localised on a pair of O that were 5.14 Å apart. Its energy is taken from the orbital that it empties, in the distorted cell with that orbital filled, since r²SCAN would spread it out, and moves with the valence-band top from r²SCAN to HSE06.", "At a charge of −1, it has 6 O at 2.50 to 2.67 Å, where In had 6 O at 2.17 to 2.26 Å, and lies 0.3 Å off the site. At a charge of +2, with one unpaired electron and 57% of the atoms' spin on two O, it has 6 O at 2.44 to 2.64 Å, where In had 6 O at 2.17 to 2.26 Å, and lies 0.4 Å off the site, and one O atom has moved 3.2 Å off its site, and two O have formed a bond of 1.43 Å. At a charge of 0 the defect has the localised hole. It is shared by two O, which close from 5.14 to 4.95 Å and hold 49% and 32% of its orbital.", "At a charge of 0 the defect can capture an electron from the conduction-band bottom, which frees 2.54 eV. The atoms then move, by 2.5 amu^½ Å in mass-weighted distance, and give 0.74 eV to phonons, so the emission peaks at 1.80 eV. Of that relaxation, 0.31 eV is the correction for the cell's size, mostly for the ions' polarisation beyond it. The motion and its forces are only those within the cell. By the forces that set off that motion, the phonons' mean energy is 44 meV, and so the Huang–Rhys factor is 17. That makes the band 0.42 eV wide at half its height in the cold, and 0.51 eV at 300 K. The two states' parabolas cross 1.1 eV up, which is the classical barrier to capture without light. Any error in HSE06's gap passes into these energies. Stiff modes rule the phonons' mean energy, so the Huang–Rhys factor is a lower bound. In our tests in GaN, this method's emission peaks were 0.15 to 0.9 eV too low.", "By this method a hole also traps itself in the perfect crystal, by 0.34 eV, so no more than the rest of its depth binds it to the defect.", "O₂ is taken as no richer than at 1000 K and 1 bar, and all else is at 0 K. With the Fermi level less than 0.05 eV below the conduction-band bottom its energy is below zero, so it would form until it had pushed the Fermi level back. The supercell's shape and volume were held, and the strain around this Ba reaches its images, so the formation energies may be too high or too low.", "Only the nearest neighbours are listed, so longer bonds may be left out. HSE06 often makes so wide a gap too narrow, by a few tenths of an eV or, in the widest, by over 2 eV, so levels may lie further from one edge or both than is given, and one just inside the true gap may be missed. The edges' error also passes into the formation energies of charged states, and of those with a shallow or localised carrier.", "With two or more holes, this defect may have a lower structure than the search found, since two O atoms can then bond, and not every pair was tried. So the values that this is likeliest to change aren't given, and the others are for the structures that were found."]}, "run_times": {"this_property": ["Our DFT code, r²SCAN single point (14 atoms, 48 k-points): 9 s on 4 vCPUs (AMD EPYC).", "Our DFT code, HSE06 single point with band energies (14 atoms, 50 k-points, bands at 1 k-point): 73 s on 16 vCPUs (AMD EPYC).", "Our DFT code, r²SCAN single point with band energies (14 atoms, 80 k-points, bands at 4 k-points): 11 s on 4 vCPUs (AMD EPYC).", "Our DFT code, r²SCAN DFPT Γ-point phonons, permittivity and Born charges with their ground state (14 atoms, 72 k-points, further k-points of its own for the field's response): 38 s on 16 vCPUs (AMD EPYC).", "pydefect, finite-size charge corrections, 29 runs: 2 to 4 s each on 4 vCPUs (AMD EPYC), summing to 74 s.", "Our DFT code, r²SCAN single point, 7 runs (70 atoms, 1 k-point): from 35 s (charged cell) to 80 s (spin-polarised) on 4 vCPUs (Intel Xeon), summing to 6.1 min.", "Our DFT code, r²SCAN single point with band energies (14 atoms, 80 k-points, bands at 15 k-points): 23 s on 4 vCPUs (Intel Xeon).", "Its runs, timed or not, include those on the perfect crystal, and any on an element, but not those behind its hull of competing phases."]}}